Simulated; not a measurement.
{"series": "GaN with n Gd on cation sites, in a cell of 48 formula units, stress-free", "what_changes": "the number n", "about": "These values are gathered from the members' own records, and the series may have further members that aren't given here. A pair of members is compared in the methods that have both. The methods disagree on it if two put it in opposite orders, each by more than any stated margin, and it's otherwise too close to tell if one is within that margin. Signs are counted likewise. A percentage is null where the mean size is within the margin. Agreement between methods doesn't show that they're right.", "quantities": [{"quantity": "the rock salt phase's energy over the wurtzite phase's, in meV per formula unit", "methods_and_checks": ["DFT, from structures that the learned potential PET-MAD proposed. Each semilocal functional has its own relaxations, and any other method is a single point on those of r²SCAN+rVV10. Rock salt's cations are always quasi-random. The nearest checks against measurements follow, for r²SCAN+rVV10. The dopant's share past which rock salt is lower than wurtzite, against where it first appears in films: 33% off on 4 values (mark 25%). This missed our marks. It's 49% against 35 to 40% in AlScN, 37% against 58% in ZnMgO, and 19% against 30% in AlCrN."], "members": [{"member": "n = 0 (Ga48N48)", "r²SCAN+rVV10": 891.3, "r²SCAN": 947.1, "PBEsol": 860.5, "LDA": 880.6, "HSE06": 955.1, "RPA@r²SCAN": 882.7}, {"member": "n = 2 (Ga46Gd2N48)", "r²SCAN+rVV10": 831.7, "r²SCAN": 886.9, "PBEsol": 793.0, "LDA": 811.1, "HSE06": 896.8}, {"member": "n = 4 (Ga44Gd4N48)", "note": "Its own record lists a doubt. In r²SCAN, the rock salt phase distorted past our own limit of 0.40 Å rms.", "r²SCAN+rVV10": 765.9, "PBEsol": 723.7, "LDA": 739.1, "HSE06": 831.6}, {"member": "n = 8 (Ga40Gd8N48)", "note": "No value, as the rock salt phase distorted past our own limit of 0.40 Å rms."}, {"member": "n = 12 (Ga36Gd12N48)", "note": "No value, as the rock salt phase distorted past our own limit of 0.40 Å rms."}, {"member": "n = 16 (Ga32Gd16N48)", "note": "No value, as the rock salt phase distorted past our own limit of 0.40 Å rms."}, {"member": "n = 20 (Ga28Gd20N48)", "note": "No value, as the rock salt phase distorted past our own limit of 0.40 Å rms."}, {"member": "n = 24 (Ga24Gd24N48)", "note": "No value, as the rock salt phase distorted past our own limit of 0.40 Å rms."}], "agreement": {"margin": 2.0, "all methods": {"on_each_member's_sign": {"agree": 3, "disagree": 0}, "on_each_pair's_order": {"agree": 3, "disagree": 0}}, "PBEsol against r²SCAN+rVV10": {"on_each_member's_sign": {"agree": 3, "disagree": 0}, "on_each_pair's_order": {"agree": 3, "disagree": 0}, "mean_difference": -37.2, "mean_absolute_difference_as_percent_of_the_mean_size": 4.5, "mean_absolute_difference_in_changes_between_members_as_percent_of_their_mean_size": 9.1}, "LDA against r²SCAN+rVV10": {"on_each_member's_sign": {"agree": 3, "disagree": 0}, "on_each_pair's_order": {"agree": 3, "disagree": 0}, "mean_difference": -19.4, "mean_absolute_difference_as_percent_of_the_mean_size": 2.3, "mean_absolute_difference_in_changes_between_members_as_percent_of_their_mean_size": 12.8}, "HSE06 against r²SCAN+rVV10": {"on_each_member's_sign": {"agree": 3, "disagree": 0}, "on_each_pair's_order": {"agree": 3, "disagree": 0}, "mean_difference": 64.9, "mean_absolute_difference_as_percent_of_the_mean_size": 7.8, "mean_absolute_difference_in_changes_between_members_as_percent_of_their_mean_size": 1.5}, "r²SCAN against r²SCAN+rVV10": {"on_each_member's_sign": {"agree": 2, "disagree": 0}, "on_each_pair's_order": {"agree": 1, "disagree": 0}, "mean_difference": 55.5, "mean_absolute_difference_as_percent_of_the_mean_size": 6.4, "mean_absolute_difference_in_changes_between_members_as_percent_of_their_mean_size": 1.0}}}, {"quantity": "the wurtzite phase's gap, in eV", "methods_and_checks": ["DFT, from structures that the learned potential PET-MAD proposed. Each semilocal functional has its own relaxations, and any other method is a single point on those of r²SCAN+rVV10. The gap counts a defect's level. The nearest checks against measurements follow. The HSE06 gap, against AlScN, AlBN, AlYN and ZnMgO films: 12% off on 13 values (mark 10%); the changes are 39% off; 7 of 8 go the right way. This missed our marks."], "members": [{"member": "n = 0 (Ga48N48)", "r²SCAN+rVV10": 2.37, "r²SCAN": 2.36, "PBEsol": 1.89, "LDA": 2.13, "HSE06": 3.26, "G₀W₀@r²SCAN": 3.6}, {"member": "n = 2 (Ga46Gd2N48)", "r²SCAN+rVV10": 2.37, "r²SCAN": 2.36, "PBEsol": 1.9, "LDA": 2.13, "HSE06": 3.24}, {"member": "n = 4 (Ga44Gd4N48)", "r²SCAN+rVV10": 2.29, "r²SCAN": 2.29, "PBEsol": 1.83, "LDA": 2.04, "HSE06": 3.18}, {"member": "n = 8 (Ga40Gd8N48)", "r²SCAN+rVV10": 2.22, "r²SCAN": 2.22, "PBEsol": 1.77, "LDA": 1.95, "HSE06": 3.09}, {"member": "n = 12 (Ga36Gd12N48)", "r²SCAN+rVV10": 2.11, "r²SCAN": 2.12, "PBEsol": 1.69, "LDA": 1.86, "HSE06": 2.93}, {"member": "n = 16 (Ga32Gd16N48)", "r²SCAN+rVV10": 2.09, "r²SCAN": 2.1, "PBEsol": 1.67, "LDA": 1.82, "HSE06": 2.9}, {"member": "n = 20 (Ga28Gd20N48)", "r²SCAN+rVV10": 1.95, "r²SCAN": 1.96, "PBEsol": 1.55, "LDA": 1.67, "HSE06": 2.71}, {"member": "n = 24 (Ga24Gd24N48)", "r²SCAN+rVV10": 2.02, "r²SCAN": 2.05, "PBEsol": 1.62, "LDA": 1.72, "HSE06": 2.76}], "agreement": {"margin": 0.03, "all methods": {"on_each_member's_sign": {"agree": 8, "disagree": 0}, "on_each_pair's_order": {"agree": 26, "disagree": 0, "too_close_to_tell": 2}}, "r²SCAN against r²SCAN+rVV10": {"on_each_member's_sign": {"agree": 8, "disagree": 0}, "on_each_pair's_order": {"agree": 26, "disagree": 0, "too_close_to_tell": 2}, "mean_difference": 0.005, "mean_absolute_difference_as_percent_of_the_mean_size": 0.5, "mean_absolute_difference_in_changes_between_members_as_percent_of_their_mean_size": 7.8}, "PBEsol against r²SCAN+rVV10": {"on_each_member's_sign": {"agree": 8, "disagree": 0}, "on_each_pair's_order": {"agree": 26, "disagree": 0, "too_close_to_tell": 2}, "mean_difference": -0.438, "mean_absolute_difference_as_percent_of_the_mean_size": 20.1, "mean_absolute_difference_in_changes_between_members_as_percent_of_their_mean_size": 19.6}, "LDA against r²SCAN+rVV10": {"on_each_member's_sign": {"agree": 8, "disagree": 0}, "on_each_pair's_order": {"agree": 26, "disagree": 0, "too_close_to_tell": 2}, "mean_difference": -0.263, "mean_absolute_difference_as_percent_of_the_mean_size": 12.1, "mean_absolute_difference_in_changes_between_members_as_percent_of_their_mean_size": 13.0}, "HSE06 against r²SCAN+rVV10": {"on_each_member's_sign": {"agree": 8, "disagree": 0}, "on_each_pair's_order": {"agree": 26, "disagree": 0, "too_close_to_tell": 2}, "mean_difference": 0.831, "mean_absolute_difference_as_percent_of_the_mean_size": 38.2, "mean_absolute_difference_in_changes_between_members_as_percent_of_their_mean_size": 35.7}}}, {"quantity": "the barrier to uniform reversal by the layered hexagonal structure, in meV per formula unit", "methods_and_checks": ["DFT, from structures that the learned potential PET-MAD proposed. Each semilocal functional has its own relaxations, and any other method is a single point on those of r²SCAN+rVV10. A barrier is its top over the starting state, so it leaves out the larger climb from any lower structure on the way. Barriers have no measured values. The nearest checks against measurements follow, for r²SCAN+rVV10. The steepest slope of a uniform reversal's energy against its polarisation, in stress-free cells, against alloy films' coercive fields: 4.0 times as large on 9 values (mark 50%). This missed our marks. In clamped AlScN it's 6 times. Films switch by nuclei and moving walls. That slope's relative changes, against those of coercive fields: the changes are 39% off; 12 of 14 go the right way. This met our marks."], "members": [{"member": "n = 0 (Ga48N48)", "r²SCAN+rVV10": 490.2, "r²SCAN": 495.4, "PBEsol": 468.1, "LDA": 487.0, "HSE06": 489.7, "RPA@r²SCAN": 488.3}, {"member": "n = 2 (Ga46Gd2N48)", "r²SCAN+rVV10": 458.9, "r²SCAN": 464.6, "PBEsol": 434.6, "LDA": 451.7, "HSE06": 459.6}, {"member": "n = 4 (Ga44Gd4N48)", "r²SCAN+rVV10": 423.0, "r²SCAN": 428.7, "PBEsol": 397.6, "LDA": 413.2, "HSE06": 424.7}, {"member": "n = 8 (Ga40Gd8N48)", "r²SCAN+rVV10": 375.9, "r²SCAN": 380.7, "PBEsol": 347.2, "LDA": 360.9, "HSE06": 377.6}, {"member": "n = 12 (Ga36Gd12N48)", "r²SCAN+rVV10": 335.8, "r²SCAN": 340.4, "PBEsol": 306.4, "LDA": 318.3, "HSE06": 338.1}, {"member": "n = 16 (Ga32Gd16N48)", "r²SCAN+rVV10": 277.5, "r²SCAN": 280.2, "PBEsol": 252.3, "LDA": 262.7, "HSE06": 277.7}, {"member": "n = 20 (Ga28Gd20N48)", "r²SCAN+rVV10": 204.3, "r²SCAN": 204.7, "PBEsol": 186.3, "LDA": 194.7, "HSE06": 202.3}, {"member": "n = 24 (Ga24Gd24N48)", "r²SCAN+rVV10": 172.3, "r²SCAN": 177.1, "PBEsol": 153.9, "LDA": 158.4, "HSE06": 176.7}], "agreement": {"margin": 2.0, "all methods": {"on_each_member's_sign": {"agree": 8, "disagree": 0}, "on_each_pair's_order": {"agree": 28, "disagree": 0}}, "r²SCAN against r²SCAN+rVV10": {"on_each_member's_sign": {"agree": 8, "disagree": 0}, "on_each_pair's_order": {"agree": 28, "disagree": 0}, "mean_difference": 4.24, "mean_absolute_difference_as_percent_of_the_mean_size": 1.2, "mean_absolute_difference_in_changes_between_members_as_percent_of_their_mean_size": 1.4}, "PBEsol against r²SCAN+rVV10": {"on_each_member's_sign": {"agree": 8, "disagree": 0}, "on_each_pair's_order": {"agree": 28, "disagree": 0}, "mean_difference": -23.9, "mean_absolute_difference_as_percent_of_the_mean_size": 7.0, "mean_absolute_difference_in_changes_between_members_as_percent_of_their_mean_size": 3.6}, "LDA against r²SCAN+rVV10": {"on_each_member's_sign": {"agree": 8, "disagree": 0}, "on_each_pair's_order": {"agree": 28, "disagree": 0}, "mean_difference": -11.4, "mean_absolute_difference_as_percent_of_the_mean_size": 3.3, "mean_absolute_difference_in_changes_between_members_as_percent_of_their_mean_size": 4.0}, "HSE06 against r²SCAN+rVV10": {"on_each_member's_sign": {"agree": 8, "disagree": 0}, "on_each_pair's_order": {"agree": 28, "disagree": 0}, "mean_difference": 1.06, "mean_absolute_difference_as_percent_of_the_mean_size": 0.5, "mean_absolute_difference_in_changes_between_members_as_percent_of_their_mean_size": 1.6}}}, {"quantity": "the barrier on the lowest free path found, in meV per formula unit", "methods_and_checks": ["DFT, from structures that the learned potential PET-MAD proposed. Each semilocal functional has its own relaxations, and any other method is a single point on those of r²SCAN+rVV10. A barrier is its top over the starting state, so it leaves out the larger climb from any lower structure on the way. On a free path the rows of atoms needn't reverse in step, so its barrier depends on the cell's size. The main method is r²SCAN+rVV10. The other methods have only the saddle that is highest in the main one. Barriers have no measured values. The nearest checks against measurements follow, for r²SCAN+rVV10. The steepest slope of a uniform reversal's energy against its polarisation, in stress-free cells, against alloy films' coercive fields: 4.0 times as large on 9 values (mark 50%). This missed our marks. In clamped AlScN it's 6 times. Films switch by nuclei and moving walls. That slope's relative changes, against those of coercive fields: the changes are 39% off; 12 of 14 go the right way. This met our marks."], "members": [{"member": "n = 0 (Ga48N48)", "r²SCAN+rVV10": 126.2, "r²SCAN": 120.0, "PBEsol": 118.5, "LDA": 126.6, "HSE06": 116.4}, {"member": "n = 2 (Ga46Gd2N48)", "r²SCAN+rVV10": 111.6, "r²SCAN": 104.7, "PBEsol": 104.6, "LDA": 112.7, "HSE06": 100.8}, {"member": "n = 4 (Ga44Gd4N48)", "r²SCAN+rVV10": 100.0, "r²SCAN": 93.6, "PBEsol": 93.9, "LDA": 100.9, "HSE06": 90.2}, {"member": "n = 8 (Ga40Gd8N48)", "r²SCAN+rVV10": 90.2, "r²SCAN": 85.2, "PBEsol": 85.1, "LDA": 90.8, "HSE06": 82.3}, {"member": "n = 12 (Ga36Gd12N48)", "r²SCAN+rVV10": 88.8, "r²SCAN": 81.5, "PBEsol": 82.6, "LDA": 89.9, "HSE06": 76.1}, {"member": "n = 16 (Ga32Gd16N48)", "r²SCAN+rVV10": 49.4, "r²SCAN": 43.6, "PBEsol": 47.6, "LDA": 52.9, "HSE06": 39.2}, {"member": "n = 20 (Ga28Gd20N48)", "r²SCAN+rVV10": 47.0, "r²SCAN": 42.3, "PBEsol": 43.2, "LDA": 47.2, "HSE06": 38.9}, {"member": "n = 24 (Ga24Gd24N48)", "r²SCAN+rVV10": 42.9, "r²SCAN": 40.3, "PBEsol": 40.2, "LDA": 42.0, "HSE06": 38.7}], "agreement": {"margin": 2.0, "all methods": {"on_each_member's_sign": {"agree": 8, "disagree": 0}, "on_each_pair's_order": {"agree": 24, "disagree": 0, "too_close_to_tell": 4}}, "r²SCAN against r²SCAN+rVV10": {"on_each_member's_sign": {"agree": 8, "disagree": 0}, "on_each_pair's_order": {"agree": 25, "disagree": 0, "too_close_to_tell": 3}, "mean_difference": -5.61, "mean_absolute_difference_as_percent_of_the_mean_size": 6.8, "mean_absolute_difference_in_changes_between_members_as_percent_of_their_mean_size": 4.6}, "PBEsol against r²SCAN+rVV10": {"on_each_member's_sign": {"agree": 8, "disagree": 0}, "on_each_pair's_order": {"agree": 27, "disagree": 0, "too_close_to_tell": 1}, "mean_difference": -5.05, "mean_absolute_difference_as_percent_of_the_mean_size": 6.2, "mean_absolute_difference_in_changes_between_members_as_percent_of_their_mean_size": 6.7}, "LDA against r²SCAN+rVV10": {"on_each_member's_sign": {"agree": 8, "disagree": 0}, "on_each_pair's_order": {"agree": 27, "disagree": 0, "too_close_to_tell": 1}, "mean_difference": 0.863, "mean_absolute_difference_as_percent_of_the_mean_size": 1.3, "mean_absolute_difference_in_changes_between_members_as_percent_of_their_mean_size": 3.6}, "HSE06 against r²SCAN+rVV10": {"on_each_member's_sign": {"agree": 8, "disagree": 0}, "on_each_pair's_order": {"agree": 24, "disagree": 0, "too_close_to_tell": 4}, "mean_difference": -9.19, "mean_absolute_difference_as_percent_of_the_mean_size": 11.2, "mean_absolute_difference_in_changes_between_members_as_percent_of_their_mean_size": 7.6}}}, {"quantity": "the polarisation that reverses by the layered hexagonal structure, in μC/cm²", "methods_and_checks": ["DFT, from structures that the learned potential PET-MAD proposed. Each semilocal functional has its own relaxations, and any other method is a single point on those of r²SCAN+rVV10. The nearest checks against measurements follow, for r²SCAN+rVV10. The polarisation, against the remanent one of AlScN, AlBN, AlYN, AlGdN, GaScN and ZnMgO films: 7% off on 15 values (mark 10%); the changes are 37% off; 6 of 6 go the right way. This met our marks."], "members": [{"member": "n = 0 (Ga48N48)", "r²SCAN+rVV10": 134.2, "r²SCAN": 133.5, "PBEsol": 133.7, "LDA": 136.6}, {"member": "n = 2 (Ga46Gd2N48)", "r²SCAN+rVV10": 131.2, "r²SCAN": 130.6, "PBEsol": 130.8, "LDA": 133.6}, {"member": "n = 4 (Ga44Gd4N48)", "r²SCAN+rVV10": 127.2, "r²SCAN": 126.6, "PBEsol": 126.9, "LDA": 129.5}, {"member": "n = 8 (Ga40Gd8N48)", "r²SCAN+rVV10": 120.7, "r²SCAN": 120.2, "PBEsol": 120.5, "LDA": 122.9}, {"member": "n = 12 (Ga36Gd12N48)", "r²SCAN+rVV10": 113.8, "r²SCAN": 113.4, "PBEsol": 113.7, "LDA": 115.8}, {"member": "n = 16 (Ga32Gd16N48)", "r²SCAN+rVV10": 107.5, "r²SCAN": 107.2, "PBEsol": 107.4, "LDA": 109.3}, {"member": "n = 20 (Ga28Gd20N48)", "r²SCAN+rVV10": 102.0, "r²SCAN": 101.8, "PBEsol": 102.0, "LDA": 103.8}, {"member": "n = 24 (Ga24Gd24N48)", "r²SCAN+rVV10": 86.9, "r²SCAN": 86.2, "PBEsol": 87.5, "LDA": 88.5}], "agreement": {"margin": 0.3, "all methods": {"on_each_member's_sign": {"agree": 8, "disagree": 0}, "on_each_pair's_order": {"agree": 28, "disagree": 0}}, "r²SCAN against r²SCAN+rVV10": {"on_each_member's_sign": {"agree": 8, "disagree": 0}, "on_each_pair's_order": {"agree": 28, "disagree": 0}, "mean_difference": -0.5, "mean_absolute_difference_as_percent_of_the_mean_size": 0.4, "mean_absolute_difference_in_changes_between_members_as_percent_of_their_mean_size": 1.1}, "PBEsol against r²SCAN+rVV10": {"on_each_member's_sign": {"agree": 8, "disagree": 0}, "on_each_pair's_order": {"agree": 28, "disagree": 0}, "mean_difference": -0.125, "mean_absolute_difference_as_percent_of_the_mean_size": 0.2, "mean_absolute_difference_in_changes_between_members_as_percent_of_their_mean_size": 1.9}, "LDA against r²SCAN+rVV10": {"on_each_member's_sign": {"agree": 8, "disagree": 0}, "on_each_pair's_order": {"agree": 28, "disagree": 0}, "mean_difference": 2.06, "mean_absolute_difference_as_percent_of_the_mean_size": 1.8, "mean_absolute_difference_in_changes_between_members_as_percent_of_their_mean_size": 1.9}}}]}